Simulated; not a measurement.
{"material": "TiN(001) on Ti₂N(110) (anti-rutile structure)", "family": "metal films on conducting carbides and nitrides", "design": {"metal": "TiN(001)", "substrate": "Ti2N(110)"}, "interface": "TiN(001) on Ti₂N(110) (anti-rutile structure)", "metal_structure": "rock salt", "model": "A clean film on a clean face, at 0 K. It is strained to a common cell with at least six of its atoms to a layer, and never to a smaller one or a multiple of that, even where the two lattices match, so it usually meets the face at many different sites. The work of adhesion is the work to part them, or twice the metal's surface energy if that is less. The contact angle follows from it by the Young–Dupré equation.", "method": "r²SCAN+rVV10 with PAW at 450 eV, in the DFT code. The learned potential PET-MAD searched for the face's reconstruction and the film's placing, and DFT relaxed the lowest that it found, with the ceramic's lower half held and the film's outer layers rigid. There is no dipole correction. Each material's crystal and surface energy, and an insulator's band edges, were calculated once beforehand, and aren't among this design's timed runs.", "check_against_measurements": {"summary": "The work of adhesion was compared with published wetting, mostly read at second hand (Samsonov 1980, Xiao 1996, Nicholas 1998, Frage 2002, and others). Nearly all is of liquid drops, whose works were divided by 0.78, the median ratio of the liquids' measured tensions to the calculated surface energies. Only six pairs on these crystals were scored, too few for a verdict. Changes between Ag, Cu, Co and Ni on TiN were 0.89 J/m² off, against 1.68 for predicting none. The one change of substrate was 2.7 J/m² off, against a single doubtful angle for Co on ZrN, so the least change is supported only for a change of metal. On TiN and TiC, Ag, Cu, Co and Sn came out 0.5 to 1.2 J/m² too high. Pairs that reacted in the laboratory or were disputed were left out, though some are allowed here, such as Co on TiC. The angle was not scored, and the height is unchecked. Those six are all on the rock salt structure. Two that were found later, Cu on Mo₂C and Ag on Ti₂SnC, were missed by 0.1 and 0.2 J/m². The second was calculated to wet fully, so its value is just twice silver's surface energy. The other structures are unchecked, as are films of Sb, Bi and compounds.", "properties": {"work of adhesion": {"bar": "missed, with an error in a change of 1.30 J/m² where at most 0.45 was allowed, on 4 independent changes where 8 were needed", "least_change_taken_as_resolved": "1.5 J/m²"}}}, "warnings": ["The film is perfectly ordered, and none of its elements is let gather at a face. Its contact angle is only formal."], "work_of_adhesion_J_per_m2": 2.14, "work_to_part_J_per_m2": 2.14, "work_to_part_before_sides_relax_J_per_m2": 2.59, "work_to_part_by_PET_MAD_J_per_m2": 1.53, "given_back_as_sides_relax_J_per_m2": {"film": 0.24, "ceramic": 0.21}, "contact_angle_degrees": 78, "metal_surface_energy_J_per_m2": 1.78, "ceramic_surface_energy_mean_of_both_faces_J_per_m2": 2.87, "first_layer_above_highest_ceramic_atom_angstrom": 2.01, "first_layer_to_nearest_ceramic_atom": {"N–Ti": {"least_angstrom": 2.06, "mean_angstrom": 2.85, "film_atoms": 12, "film_atoms_near_the_least": 5, "near_means_within_angstrom": 0.35}, "N–N": {"least_angstrom": 3.33, "mean_angstrom": 3.56, "film_atoms": 12, "film_atoms_near_the_least": 8, "near_means_within_angstrom": 0.35}, "Ti–Ti": {"least_angstrom": 2.46, "mean_angstrom": 2.96, "film_atoms": 12, "film_atoms_near_the_least": 6, "near_means_within_angstrom": 0.35}, "Ti–N": {"least_angstrom": 3.3, "mean_angstrom": 3.65, "film_atoms": 12, "film_atoms_near_the_least": 5, "near_means_within_angstrom": 0.35}}, "in_the_top_angstrom_of_a_cell_of_the_bare_face": "1 Ti", "area_angstrom2": 105.1, "film_principal_strains": [0.0381, -0.0546], "angle_as_laid_between_film_shortest_in_plane_bond_and_face_shortest_repeat_degrees": 7.7, "k_mesh": [3, 2, 1], "crystals": ["Ti₂N is indexed in P42/mnm, with a = 4.925 Å, c = 3.019 Å, as DFT relaxed it. It started from the Crystallography Open Database's entry 1100031, which PET-MAD relaxed first."], "structure_relaxed_by_PET_MAD": {"cell_angstrom": [[-6.965, -6.037, 0.0], [6.965, -9.056, 0.0], [0.0, 0.0, 29.032]], "elements": ["Ti", "Ti", "Ti", "Ti", "Ti", "N", "N", "N", "N", "N", "Ti", "Ti", "Ti", "Ti", "Ti", "Ti", "Ti", "Ti", "Ti", "Ti", "N", "N", "N", "N", "N", "Ti", "Ti", "Ti", "Ti", "Ti", "Ti", "Ti", "Ti", "Ti", "Ti", "Ti", "Ti", "Ti", "Ti", "Ti", "Ti", "Ti", "Ti", "Ti", "Ti", "N", "N", "N", "N", "N", "N", "N", "N", "N", "N", "Ti", "Ti", "Ti", "Ti", "Ti", "Ti", "Ti", "Ti", "Ti", "Ti", "N", "N", "N", "N", "N", "Ti", "Ti", "Ti", "Ti", "Ti", "Ti", "Ti", "Ti", "Ti", "Ti", "N", "N", "N", "N", "N", "Ti", "Ti", "Ti", "Ti", "Ti", "Ti", "Ti", "Ti", "Ti", "Ti", "Ti", "Ti", "Ti", "Ti", "Ti", "Ti", "Ti", "N", "N", "N", "N", "N", "N", "N", "N", "N", "N", "N", "N", "Ti", "Ti", "Ti", "Ti", "Ti", "Ti", "Ti", "Ti", "Ti", "Ti", "Ti", "Ti", "N", "N", "N", "N", "N", "N", "N", "N", "N", "N", "N", "N", "Ti", "Ti", "Ti", "Ti", "Ti", "Ti", "Ti", "Ti", "Ti", "Ti", "Ti", "Ti", "N", "N", "N", "N", "N", "N", "N", "N", "N", "N", "N", "N", "Ti", "Ti", "Ti", "Ti", "Ti", "Ti", "Ti", "Ti", "Ti", "Ti", "Ti", "Ti", "N", "N", "N", "N", "N", "N", "N", "N", "N", "N", "N", "N"], "positions_angstrom": [[3.482, -6.04, 5.5], [-3.482, -9.058, 5.5], [-3.482, -6.04, 5.5], [-3.482, -3.021, 5.5], [3.482, -9.058, 5.5], [3.481, -4.53, 6.791], [-3.484, -7.548, 6.791], [-3.484, -4.53, 6.791], [3.481, -10.567, 6.791], [3.481, -7.548, 6.791], [1.375, -4.53, 6.793], [-5.59, -7.548, 6.793], [1.375, -13.586, 6.793], [1.375, -10.567, 6.793], [1.375, -7.548, 6.793], [-1.378, -10.567, 6.791], [-1.378, -7.548, 6.791], [-1.378, -4.53, 6.791], [-1.378, -1.511, 6.791], [5.587, -7.548, 6.791], [-0.001, -12.076, 6.722], [-0.001, -9.058, 6.722], [-0.001, -6.039, 6.722], [-0.001, -3.02, 6.722], [-0.001, -0.002, 6.722], [3.482, -6.038, 8.202], [-3.483, -9.057, 8.202], [-3.483, -6.038, 8.202], [-3.483, -3.02, 8.202], [3.482, -9.057, 8.202], [-0.001, -12.075, 8.864], [-0.001, -9.056, 8.864], [-0.001, -6.037, 8.864], [-0.001, -3.019, 8.864], [6.964, -9.056, 8.864], [-2.067, -10.565, 10.272], [-2.067, -7.546, 10.272], [-2.067, -4.528, 10.272], [4.898, -10.565, 10.272], [4.898, -7.546, 10.272], [2.067, -4.528, 10.272], [-4.898, -7.546, 10.272], [-4.898, -4.528, 10.272], [2.067, -10.565, 10.272], [2.067, -7.546, 10.272], [-0.0, -10.565, 10.272], [-0.0, -7.546, 10.272], [-0.0, -4.528, 10.272], [-0.0, -1.509, 10.272], [-0.0, -13.584, 10.272], [3.482, -6.037, 10.272], [-3.482, -9.056, 10.272], [-3.482, -6.037, 10.272], [-3.482, -3.019, 10.272], [3.482, -9.056, 10.272], [0.014, -12.075, 11.691], [-0.004, -9.057, 11.694], [0.006, -6.049, 11.672], [-0.006, -3.016, 11.66], [-0.005, 0.016, 11.68], [3.492, -6.055, 12.349], [-3.48, -9.051, 12.334], [-3.476, -6.032, 12.344], [-3.478, -3.03, 12.346], [3.485, -9.041, 12.355], [3.466, -4.471, 13.754], [-3.474, -7.573, 13.779], [-3.501, -4.543, 13.824], [3.509, -10.605, 13.772], [3.493, -7.526, 13.87], [1.358, -4.572, 13.637], [-5.583, -7.497, 13.636], [1.404, -13.576, 13.713], [1.392, -10.552, 13.768], [1.387, -7.573, 13.781], [-1.382, -10.586, 13.739], [-1.385, -7.55, 13.679], [-1.387, -4.555, 13.716], [-1.355, -1.471, 13.668], [5.591, -7.522, 13.77], [0.034, -12.068, 13.806], [-0.036, -9.067, 13.823], [-0.005, -6.079, 13.778], [0.018, -3.011, 13.793], [0.02, 0.045, 13.789], [3.542, -5.857, 15.125], [-4.144, -9.034, 15.123], [-3.352, -6.123, 15.155], [-3.041, -3.033, 15.14], [3.378, -9.153, 15.126], [-1.784, -15.649, 17.194], [-3.61, -13.433, 17.393], [-5.381, -11.171, 17.18], [-0.111, -17.935, 17.159], [0.462, -13.658, 17.244], [-1.24, -11.407, 17.226], [-2.873, -9.058, 17.252], [2.126, -15.956, 17.234], [-4.309, -17.649, 17.267], [-5.946, -15.365, 17.206], [-7.637, -13.109, 17.229], [-2.353, -19.882, 17.303], [-3.875, -15.505, 17.137], [-5.637, -13.269, 17.109], [-7.349, -10.991, 17.143], [-2.184, -17.817, 17.093], [-1.553, -13.517, 17.074], [-3.307, -11.317, 17.118], [-5.007, -9.006, 17.066], [0.178, -15.79, 17.125], [0.716, -11.51, 17.152], [-0.938, -9.216, 17.147], [-2.724, -6.904, 17.118], [2.517, -13.786, 16.952], [-2.147, -17.793, 19.248], [-3.88, -15.533, 19.269], [-5.639, -13.258, 19.32], [-7.347, -10.984, 19.311], [0.174, -15.796, 19.295], [-1.548, -13.52, 19.308], [-3.306, -11.259, 19.25], [-5.037, -8.996, 19.245], [2.506, -13.777, 19.264], [0.75, -11.51, 19.315], [-0.974, -9.236, 19.31], [-2.731, -6.949, 19.266], [-1.851, -15.662, 19.271], [-3.591, -13.395, 19.353], [-5.325, -11.122, 19.264], [-0.106, -17.918, 19.227], [0.479, -13.65, 19.271], [-1.276, -11.378, 19.273], [-3.011, -9.11, 19.29], [2.21, -15.913, 19.292], [-4.175, -17.668, 19.304], [-5.91, -15.401, 19.269], [-7.662, -13.13, 19.271], [-2.425, -19.921, 19.322], [-1.849, -15.651, 21.419], [-3.59, -13.387, 21.419], [-5.331, -11.124, 21.419], [-0.108, -17.915, 21.419], [0.473, -13.639, 21.419], [-1.269, -11.375, 21.419], [-3.01, -9.111, 21.419], [2.214, -15.903, 21.419], [-4.171, -17.664, 21.419], [-5.912, -15.4, 21.419], [-7.653, -13.136, 21.419], [-2.429, -19.928, 21.419], [-3.88, -15.526, 21.419], [-5.622, -13.262, 21.419], [-7.363, -10.998, 21.419], [-2.139, -17.79, 21.419], [-1.559, -13.513, 21.419], [-3.3, -11.249, 21.419], [-5.041, -8.985, 21.419], [0.182, -15.777, 21.419], [0.763, -11.501, 21.419], [-0.978, -9.237, 21.419], [-2.72, -6.973, 21.419], [2.504, -13.765, 21.419], [-2.139, -17.79, 23.532], [-3.88, -15.526, 23.532], [-5.622, -13.262, 23.532], [-7.363, -10.998, 23.532], [0.182, -15.777, 23.532], [-1.559, -13.513, 23.532], [-3.3, -11.249, 23.532], [-5.041, -8.985, 23.532], [2.504, -13.765, 23.532], [0.763, -11.501, 23.532], [-0.978, -9.237, 23.532], [-2.72, -6.973, 23.532], [-1.849, -15.651, 23.532], [-3.59, -13.387, 23.532], [-5.331, -11.124, 23.532], [-0.108, -17.915, 23.532], [0.473, -13.639, 23.532], [-1.269, -11.375, 23.532], [-3.01, -9.111, 23.532], [2.214, -15.903, 23.532], [-4.171, -17.664, 23.532], [-5.912, -15.4, 23.532], [-7.653, -13.136, 23.532], [-2.429, -19.928, 23.532]]}, "structure_relaxed_by_DFT": {"cell_angstrom": [[-6.965, -6.037, 0.0], [6.965, -9.056, 0.0], [0.0, 0.0, 29.032]], "elements": ["Ti", "Ti", "Ti", "Ti", "Ti", "N", "N", "N", "N", "N", "Ti", "Ti", "Ti", "Ti", "Ti", "Ti", "Ti", "Ti", "Ti", "Ti", "N", "N", "N", "N", "N", "Ti", "Ti", "Ti", "Ti", "Ti", "Ti", "Ti", "Ti", "Ti", "Ti", "Ti", "Ti", "Ti", "Ti", "Ti", "Ti", "Ti", "Ti", "Ti", "Ti", "N", "N", "N", "N", "N", "N", "N", "N", "N", "N", "Ti", "Ti", "Ti", "Ti", "Ti", "Ti", "Ti", "Ti", "Ti", "Ti", "N", "N", "N", "N", "N", "Ti", "Ti", "Ti", "Ti", "Ti", "Ti", "Ti", "Ti", "Ti", "Ti", "N", "N", "N", "N", "N", "Ti", "Ti", "Ti", "Ti", "Ti", "Ti", "Ti", "Ti", "Ti", "Ti", "Ti", "Ti", "Ti", "Ti", "Ti", "Ti", "Ti", "N", "N", "N", "N", "N", "N", "N", "N", "N", "N", "N", "N", "Ti", "Ti", "Ti", "Ti", "Ti", "Ti", "Ti", "Ti", "Ti", "Ti", "Ti", "Ti", "N", "N", "N", "N", "N", "N", "N", "N", "N", "N", "N", "N", "Ti", "Ti", "Ti", "Ti", "Ti", "Ti", "Ti", "Ti", "Ti", "Ti", "Ti", "Ti", "N", "N", "N", "N", "N", "N", "N", "N", "N", "N", "N", "N", "Ti", "Ti", "Ti", "Ti", "Ti", "Ti", "Ti", "Ti", "Ti", "Ti", "Ti", "Ti", "N", "N", "N", "N", "N", "N", "N", "N", "N", "N", "N", "N"], "positions_angstrom": [[3.482, -6.04, 5.5], [-3.482, -9.058, 5.5], [-3.482, -6.04, 5.5], [-3.482, -3.021, 5.5], [3.482, -9.058, 5.5], [3.481, -4.53, 6.791], [-3.484, -7.548, 6.791], [-3.484, -4.53, 6.791], [3.481, -10.567, 6.791], [3.481, -7.548, 6.791], [1.375, -4.53, 6.793], [-5.59, -7.548, 6.793], [1.375, -13.586, 6.793], [1.375, -10.567, 6.793], [1.375, -7.548, 6.793], [-1.378, -10.567, 6.791], [-1.378, -7.548, 6.791], [-1.378, -4.53, 6.791], [-1.378, -1.511, 6.791], [5.587, -7.548, 6.791], [-0.001, -12.076, 6.722], [-0.001, -9.058, 6.722], [-0.001, -6.039, 6.722], [-0.001, -3.02, 6.722], [-0.001, -0.002, 6.722], [3.482, -6.038, 8.202], [-3.483, -9.057, 8.202], [-3.483, -6.038, 8.202], [-3.483, -3.02, 8.202], [3.482, -9.057, 8.202], [-0.001, -12.075, 8.864], [-0.001, -9.056, 8.864], [-0.001, -6.037, 8.864], [-0.001, -3.019, 8.864], [6.964, -9.056, 8.864], [-2.067, -10.565, 10.272], [-2.067, -7.546, 10.272], [-2.067, -4.528, 10.272], [4.898, -10.565, 10.272], [4.898, -7.546, 10.272], [2.067, -4.528, 10.272], [-4.898, -7.546, 10.272], [-4.898, -4.528, 10.272], [2.067, -10.565, 10.272], [2.067, -7.546, 10.272], [0.0, -10.565, 10.272], [0.0, -7.546, 10.272], [0.0, -4.528, 10.272], [0.0, -1.509, 10.272], [0.0, -13.584, 10.272], [3.482, -6.037, 10.272], [-3.482, -9.056, 10.272], [-3.482, -6.037, 10.272], [-3.482, -3.019, 10.272], [3.482, -9.056, 10.272], [0.006, -12.072, 11.691], [0.002, -9.06, 11.691], [-0.0, -6.044, 11.676], [-0.012, -3.016, 11.664], [-0.013, 0.01, 11.682], [3.48, -6.062, 12.355], [-3.486, -9.044, 12.33], [-3.48, -6.034, 12.337], [-3.483, -3.028, 12.346], [3.487, -9.034, 12.362], [3.458, -4.473, 13.714], [-3.483, -7.576, 13.748], [-3.503, -4.538, 13.777], [3.508, -10.601, 13.747], [3.485, -7.527, 13.849], [1.348, -4.563, 13.647], [-5.59, -7.504, 13.65], [1.388, -13.578, 13.689], [1.381, -10.552, 13.804], [1.367, -7.566, 13.803], [-1.381, -10.583, 13.752], [-1.386, -7.549, 13.681], [-1.381, -4.549, 13.739], [-1.347, -1.475, 13.705], [5.598, -7.529, 13.797], [0.023, -12.074, 13.843], [-0.043, -9.063, 13.844], [-0.016, -6.077, 13.81], [0.002, -3.007, 13.799], [0.014, 0.043, 13.822], [3.54, -5.848, 15.107], [-4.099, -9.044, 15.122], [-3.39, -6.099, 15.133], [-3.068, -3.048, 15.134], [3.372, -9.16, 15.108], [-1.773, -15.665, 17.137], [-3.598, -13.43, 17.331], [-5.368, -11.17, 17.13], [-0.103, -17.938, 17.09], [0.48, -13.663, 17.208], [-1.234, -11.421, 17.156], [-2.857, -9.086, 17.242], [2.132, -15.951, 17.186], [-4.307, -17.608, 17.233], [-5.937, -15.347, 17.148], [-7.633, -13.103, 17.186], [-2.33, -19.902, 17.245], [-3.859, -15.492, 17.133], [-5.639, -13.265, 17.117], [-7.33, -10.995, 17.137], [-2.198, -17.825, 17.066], [-1.526, -13.523, 17.097], [-3.299, -11.319, 17.109], [-4.971, -9.003, 17.038], [0.181, -15.794, 17.114], [0.719, -11.517, 17.138], [-0.927, -9.22, 17.14], [-2.721, -6.918, 17.078], [2.54, -13.78, 16.968], [-2.146, -17.788, 19.186], [-3.868, -15.548, 19.23], [-5.622, -13.266, 19.281], [-7.343, -10.976, 19.285], [0.186, -15.813, 19.271], [-1.542, -13.516, 19.262], [-3.297, -11.248, 19.206], [-5.019, -9.003, 19.181], [2.527, -13.774, 19.221], [0.763, -11.504, 19.281], [-0.967, -9.236, 19.283], [-2.731, -6.958, 19.21], [-1.839, -15.665, 19.241], [-3.582, -13.398, 19.293], [-5.321, -11.122, 19.234], [-0.098, -17.921, 19.19], [0.488, -13.654, 19.231], [-1.265, -11.381, 19.233], [-2.996, -9.113, 19.281], [2.216, -15.92, 19.256], [-4.17, -17.666, 19.282], [-5.904, -15.398, 19.235], [-7.653, -13.133, 19.231], [-2.418, -19.919, 19.272], [-1.842, -15.655, 21.385], [-3.584, -13.391, 21.385], [-5.325, -11.127, 21.385], [-0.101, -17.919, 21.385], [0.479, -13.642, 21.385], [-1.262, -11.378, 21.385], [-3.003, -9.114, 21.385], [2.221, -15.906, 21.385], [-4.164, -17.667, 21.385], [-5.905, -15.403, 21.385], [-7.646, -13.139, 21.385], [-2.423, -19.931, 21.385], [-3.874, -15.529, 21.385], [-5.615, -13.265, 21.385], [-7.356, -11.001, 21.385], [-2.132, -17.793, 21.385], [-1.552, -13.517, 21.385], [-3.293, -11.253, 21.385], [-5.034, -8.989, 21.385], [0.189, -15.78, 21.385], [0.77, -11.504, 21.385], [-0.972, -9.24, 21.385], [-2.713, -6.976, 21.385], [2.511, -13.768, 21.385], [-2.132, -17.793, 23.497], [-3.874, -15.529, 23.497], [-5.615, -13.265, 23.497], [-7.356, -11.001, 23.497], [0.189, -15.78, 23.497], [-1.552, -13.516, 23.497], [-3.293, -11.253, 23.497], [-5.034, -8.989, 23.497], [2.511, -13.768, 23.497], [0.77, -11.504, 23.497], [-0.972, -9.24, 23.497], [-2.713, -6.976, 23.497], [-1.842, -15.655, 23.497], [-3.584, -13.391, 23.497], [-5.325, -11.127, 23.497], [-0.101, -17.919, 23.497], [0.479, -13.642, 23.497], [-1.262, -11.378, 23.497], [-3.003, -9.114, 23.497], [2.221, -15.906, 23.497], [-4.164, -17.667, 23.497], [-5.905, -15.403, 23.497], [-7.646, -13.139, 23.497], [-2.423, -19.931, 23.497]]}, "run_times": ["search of a film's placings with PET-MAD (186 atoms): 183 s on 16 vCPUs (AMD EPYC).", "r²SCAN+rVV10 relaxation of a slab, 5 runs (90 to 186 atoms): 56 to 625 s each on 16 vCPUs (AMD EPYC, Intel Xeon)."]}